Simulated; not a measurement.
{"formula": "K2SnSeS", "space_group": "P2_1/m", "property": "refractive index and optical absorption", "method": {"name": "r²SCAN+rVV10 by independent particles, moved to HSE06's gap, without excitons, local fields, phonons or spin–orbit coupling", "program": "dft", "known_error": "In our tests on 54 crystals with direct gaps over 1.2 eV, it missed the refractive index measured below the gap by 3% on average, while Abbe numbers were about a quarter too high, and absorption near the edge was often only half the measured."}, "notes": ["The onsets share the error of HSE06's gap. In our tests on 150 semiconductors to which it gave 1 to 4 eV, HSE06 missed the measured gap by 0.3 eV on average, and was up to about 1 eV too narrow in ionic ones.", "Coordinates of k are in the reciprocal axes of the conventional cell.", "The remaining notes are on the crystal's structure and ground state.", "The gap in r²SCAN+rVV10 is typically 20 to 30% too narrow, by our tests."], "caution": "Some of these results are doubtful; see the notes after them.", "values": {"refractive_index_at_long_wavelengths": 2.19, "electronic_permittivity": 4.79, "refractive_index_at_589_nm": 2.43, "refractive_index_at_589_nm_by_polarisation": {"nearly perpendicular to the bc plane": 2.23, "along b": 2.53, "at 6° from c": 2.53}, "birefringence_at_long_wavelengths": 0.228, "birefringence_at_589_nm": 0.301, "abbe_number": null, "onset_of_direct_absorption_at_1_per_μm_eV": 2.05, "onset_above_band_gap_eV": 0.18, "onset_of_direct_absorption_at_10_per_μm_eV": 2.97, "direct_absorption_at_589_nm_per_μm": 1.2, "efficiency_of_an_ideal_solar_cell_0.5_μm_thick_by_direct_absorption_percent": 18.1}, "structure": {"cell": {"a": 7.021, "b": 4.147, "c": 11.632, "beta": 103.78}, "sites": [["K", "2e", 0.1871, 0.25, 0.378], ["K", "2e", 0.7781, 0.25, 0.9998], ["Sn", "2e", 0.3385, 0.25, 0.7651], ["Se", "2e", 0.6987, 0.25, 0.3892], ["S", "2e", 0.015, 0.25, 0.8134]], "relaxed_in": "r²SCAN+rVV10", "starting_structure": "a calculated one from the Alexandria database"}, "ground_state": {"method": "r²SCAN+rVV10", "program": "dft", "energy_above_hull_meV_per_atom": 86, "magnetic_order": "none"}, "notes_on_the_results": {"notes": ["Every transition is moved up by 0.38 eV, which makes the least direct gap 2.01 eV, as in HSE06. The band gap in HSE06 is 1.87 eV, and without phonons nothing is absorbed between the two.", "The transition across r²SCAN+rVV10's least direct gap, at a point near k = (0.44, 0, −0.23), is weak: its Kane energy 2|p|²/m is 0.27 eV, as a mean over polarisations. The first transition at that point whose mean Kane energy is 1 eV or more lies 1.72 eV higher.", "Some polarisation reaches 1 per μm at 2.01 eV, and at 2.84 eV all of them do, a spread of 0.83 eV. The first polarisation lies nearly perpendicular to the ab plane and the last at 4° from a, 89° apart.", "Up to 9 eV, the mean ε₂, smoothed by 0.1 eV, has peaks of 6.7 at 4.5 eV, 5.4 at 5.7 eV and 5.6 at 6.7 eV.", "Light of 589 nm lies above the direct gap, so the index there is the real part of a complex one, which we haven't tested and which can change fast with the wavelength. The mean index rises by 0.1656 from 656 to 486 nm, for an Abbe number of 8.7, which doesn't count, since the crystal absorbs at or near those wavelengths.", "Sunlight (AM1.5G) offers 17.6 mA/cm² above the band gap of 1.87 eV, of which a film 500 nm thick on a mirror, with no reflection at its front, absorbs 12.5 by direct transitions. With only the radiative loss of a perfect absorber with that gap, a film's efficiency would be 18.1%."]}, "run_times": {"this_property": ["HSE06 single point with band energies (10 atoms, 32 k-points, bands at 4 k-points): 30 s on 16 vCPUs (Intel Xeon).", "r²SCAN+rVV10 single point with independent-particle optics (10 atoms, 60 k-points, 30-point k-mesh for the optics, 111 bands, k·p interpolation between the k-points): 70 s on 4 vCPUs (Intel Xeon).", "r²SCAN+rVV10 single point with independent-particle optics (10 atoms, 60 k-points, 1 k-point for the optics, 21 empty bands): 47 s on 4 vCPUs (Intel Xeon).", "Together these used 16 vCPU-minutes."]}}